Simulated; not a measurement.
{"formula": "Sr2Ca3P4", "space_group": "P2_1/c", "property": "Seebeck coefficient against doping and temperature", "of": {"carriers": "electrons"}, "method": {"name": "Boltzmann equation at a constant relaxation time, on r²SCAN's bands with spin–orbit coupling", "program": "The DFT code and BoltzTraP2 26.3.1", "known_error": "In our only tests with gaps over 1 eV in r²SCAN, on three oxides and TiCoSb, whose gaps reach 2.2 eV, it fell short of all 14 measured coefficients, typically by a third."}, "notes": ["BoltzTraP2 interpolated the bands from 550 k-points that symmetry leaves distinct, and misses further points near the edges by about 3 meV.", "Each mass is that of one parabolic band with as many electrons and the same conductivity or Seebeck coefficient. Those are of the electrons alone, and count the undoped crystal's own among them.", "While one sign of carrier conducts, the coefficient depends on how the relaxation time changes with energy, and not on its length. The second set of values has scattering in proportion to the density of states, which in doped crystals missed measurements by more, nearly always falling short, and sometimes had the wrong sign.", "The highest power factor is sought among the dopings of 10¹⁷ to 10²¹ per cm³ that give the coefficient the carriers' own sign, and leave the Fermi level within 0.5 eV of the gap.", "Doping only moves the Fermi level in the static crystal's bands, which is crude at 10²¹ per cm³. Phonon drag and polarons are left out, and whether the crystal can be so doped or so heated isn't calculated.", "The remaining notes are on the crystal's structure and ground state.", "The gap in r²SCAN is typically 20 to 30% too narrow, by our tests."], "caution": "Some of these results are doubtful; see the notes after them.", "values": {"net_doping_per_cm3": [1e+18, 1e+19, 1e+20, 1e+21], "seebeck_coefficient_microvolt_per_K": {"300 K": [-715, -517, -319, -122], "600 K": [-760, -562, -363, -160], "900 K": [-511, -575, -382, -179]}, "seebeck_coefficient_with_scattering_by_density_of_states_microvolt_per_K": {"300 K": [-703, -506, -313, -141], "600 K": [-780, -582, -384, -186], "900 K": [-454, -600, -409, -207]}, "seebeck_coefficient_by_axis_microvolt_per_K": {"best conducting": {"300 K": [-716, -517, -319, -122], "600 K": [-761, -562, -364, -161], "900 K": [-484, -580, -383, -179]}, "second": {"300 K": [-718, -520, -322, -124], "600 K": [-762, -563, -364, -161], "900 K": [-696, -577, -384, -180]}, "third": {"300 K": [-676, -477, -278, -68], "600 K": [-706, -510, -311, -103], "900 K": [412, -414, -331, -128]}}, "conductivity_over_relaxation_time_1e18_per_ohm_m_s": {"300 K": [0.029, 0.29, 2.9, 28], "600 K": [0.027, 0.27, 2.7, 26], "900 K": [0.041, 0.25, 2.5, 24]}, "conductivity_over_relaxation_time_by_axis_1e18_per_ohm_m_s": {"best conducting": {"300 K": [0.044, 0.44, 4.4, 42], "600 K": [0.041, 0.41, 4.1, 39], "900 K": [0.058, 0.38, 3.8, 37]}, "second": {"300 K": [0.04, 0.4, 4.0, 39], "600 K": [0.038, 0.38, 3.7, 36], "900 K": [0.055, 0.36, 3.5, 34]}, "third": {"300 K": [0.0029, 0.029, 0.28, 2.0], "600 K": [0.0018, 0.018, 0.18, 1.4], "900 K": [0.0093, 0.015, 0.13, 1.1]}}, "undoped_seebeck_coefficient_microvolt_per_K": {"600 K": -160, "900 K": -182}, "undoped_seebeck_coefficient_with_scattering_by_density_of_states_microvolt_per_K": {"600 K": 247, "900 K": -77}, "undoped_seebeck_coefficient_by_axis_microvolt_per_K": {"best conducting": {"600 K": 118, "900 K": -4}, "second": {"600 K": -847, "900 K": -622}, "third": {"600 K": 370, "900 K": 268}}, "undoped_conductivity_over_relaxation_time_1e18_per_ohm_m_s": {"600 K": 0.00051, "900 K": 0.03}, "undoped_conductivity_over_relaxation_time_by_axis_1e18_per_ohm_m_s": {"best conducting": {"600 K": 0.00079, "900 K": 0.046}, "second": {"600 K": 0.00051, "900 K": 0.031}, "third": {"600 K": 0.00024, "900 K": 0.012}}, "undoped_carriers_of_each_sign_per_cm3": {"600 K": 1.1e+16, "900 K": 7.2e+17}, "fermi_level_above_the_conduction_band_bottom_eV": {"300 K": [-0.15, -0.09, -0.03, 0.05], "600 K": [-0.35, -0.23, -0.11, 0.03], "900 K": [-0.54, -0.38, -0.2, 0.0]}, "conductivity_mass_in_electron_masses": {"300 K": [0.96, 0.97, 0.97, 1.0], "600 K": [1.1, 1.1, 1.1, 1.1], "900 K": [1.1, 1.1, 1.1, 1.2]}, "seebeck_mass_in_electron_masses": {"300 K": [5.6, 5.6, 5.5, 4.6], "600 K": [3.9, 3.9, 3.9, 3.4], "900 K": [3.1, 3.1, 3.0, 2.7]}, "highest_power_factor_over_relaxation_time_1e10_W_per_m_K2_s": {"300 K": 47, "600 K": 67, "900 K": 77}, "doping_at_that_power_factor_per_cm3": {"300 K": 5e+20, "600 K": 7e+20, "900 K": 9e+20}, "seebeck_coefficient_at_that_power_factor_microvolt_per_K": {"300 K": -178, "600 K": -188, "900 K": -189}, "gap_of_these_bands_eV": 1.11}, "structure": {"cell": {"a": 8.281, "b": 7.725, "c": 7.675, "beta": 113.98}, "sites": [["Sr", "4e", 0.3084, 0.1805, 0.4505], ["Ca", "2a", 0, 0, 0], ["Ca", "4e", 0.2844, 0.6518, 0.2859], ["P", "4e", 0.0054, 0.106, 0.6074], ["P", "4e", 0.3939, 0.5364, 0.6762]], "relaxed_in": "r²SCAN", "starting_structure": "a guess, made by putting other elements into another crystal's structure, and relaxing or resizing it with learned potentials"}, "ground_state": {"method": "r²SCAN", "program": "dft", "energy_above_hull_meV_per_atom": 0, "magnetic_order": "none"}, "notes_on_the_results": {"notes": ["The undoped crystal's own electrons and holes change the coefficient by 10 μV/K or more up to 10¹⁸ per cm³ at 900 K, and the second set's often at heavier doping and lower temperature too. Those values hang on the gap, and on giving electrons and holes the same relaxation time. r²SCAN usually makes a gap too narrow. HSE06 gives these bands a gap of 1.53 eV.", "The bands have a gap of 1.11 eV, against a gap of 1.11 eV without spin–orbit coupling.", "Within 0.3 eV of their bottom, the conduction bands have minima at the zone-boundary point k = (0, 0.5, 0) (one valley, shared by 2 bands). Here k is in the reciprocal axes of the conventional cell. Valleys with a barrier of under 15 meV between them count as one.", "The undoped values hang on the gap, and the coefficient above all on the assumption that electrons and holes have the same relaxation time. At 600 K the two sets disagree even in its sign, so the bands alone don't settle it. At 600 K they hold only for a perfect crystal, since a real one's defects can outnumber so few carriers. At 600 K the coefficient can be tens of μV/K off, since the sums count no state over 18 kT from the Fermi level. At 300 K the gap is too wide for the sums to give them.", "The values without an axis are for grains of all orientations side by side. In so low a symmetry the axes are the conductivity's principal ones, which are found anew at each doping and temperature. It can conduct under 5% as well along the third as it does at best, so the coefficient there is of little use, and a few carriers of the other sign can set it."]}, "run_times": {"this_property": ["r²SCAN+SOC single point with band energies, 4 runs (18 atoms, 3×3×3 k-mesh): from 32 s (bands at 32 k-points) to 2.1 min (bands at 261 k-points) on 16 vCPUs (AMD EPYC), summing to 5.2 min.", "BoltzTraP2, band interpolation and Boltzmann transport (18 atoms, 16 bands, 550 irreducible k-points): 13 s on 4 vCPUs (Intel Xeon).", "BoltzTraP2, band interpolation and search for valleys (18 atoms, 16 bands, 550 irreducible k-points): 8 s on 4 vCPUs (Intel Xeon).", "Together these used 85 vCPU-minutes."]}}